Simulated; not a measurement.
{"material": "AlN with Mg on 8.33% of the cation sites and Zr on 8.33% of the cation sites, as a (0001) film at +1% biaxial strain", "series": ["AlN with 4 Mg on cation sites and 4 X on cation sites, in a cell of 48 formula units, as a film at +1% strain: the element X changes", "AlN with 4 Mg on cation sites and 4 Zr on cation sites, in a cell of 48 formula units, as a film: the strain changes", "AlN with 4 X on cation sites and 4 Zr on cation sites, in a cell of 48 formula units, as a film at +1% strain: the element X changes", "AlN with n Mg on cation sites and n Zr on cation sites, in a cell of 48 formula units, as a film at +1% strain: the number n changes"], "method": "Plane-wave PAW DFT in our DFT code, with static nuclei, in a neutral periodic cell of 48 formula units, Al40Mg4Zr4N48. Structures were searched with the learned potential PET-MAD, which also proposed the steps, and relaxed on r²SCAN+rVV10's forces at the k-point (¼, ¼, ¼). Values in r²SCAN, PBEsol and LDA are each relaxed again in that functional, on its own lattice, and HSE06's are single points on the r²SCAN+rVV10 structures. Energies, gaps and charges are taken on four k-points that include Γ, after a search for lower electronic states, which also tries spin in the main method, and in the others if the gap is narrow. A gap is between the last filled and the first empty level there, a defect's included. The smooth cutoff is centred at 570 eV, or 510 eV in HSE06. The film is a bulk cell with no surfaces, whose plane is held at this strain from the same composition's stress-free wurtzite phase (positive is tensile). Its height is free. The cations are in one fixed quasi-random arrangement. Coordinations are Hoppe's effective ones, with their weighted bond lengths. The dopants' and vacancies' sites aren't searched again in the reversed state, so it can differ in energy. Uniform reversal is a climbing elastic band on which the columns of atoms along c are held in step. The atoms are otherwise free. A barrier is its top over the starting state. That top wasn't tested for a second unstable direction, so a lower way may lie beside it. The polarisation is half the charge that a reversal moves along c, by Berry phases. Those phases, and the images' and the reversed state's energies, are at (¼, ¼, ¼). The steepest slope is the field along c at which the band's own path would run downhill throughout. Nothing is relaxed in a field, so it only estimates the intrinsic coercive field. Real films switch by nuclei and moving walls, at lower fields. The free path holds no atoms, and its barrier depends on the cell's size. It was searched with PET-MAD, on which its way between the saddles rests. The other methods have only the saddle that is highest in the main one.", "known_errors": ["The checks against measurements give mean differences, for r²SCAN+rVV10 unless another method is named. Our marks were set beforehand. A value's is in brackets, and changes between compositions or stresses have to be within 50% of their size, with 80% going the right way.", "The polarisation, against the remanent one of AlScN, AlBN, AlYN, AlGdN, GaScN and ZnMgO films: 7% off on 15 values (mark 10%); the changes are 37% off; 6 of 6 go the right way. This met our marks.", "The steepest slope of a uniform reversal's energy against its polarisation, in stress-free cells, against alloy films' coercive fields: 4.0 times as large on 9 values (mark 50%). This missed our marks. In clamped AlScN it's 6 times. Films switch by nuclei and moving walls.", "That slope's relative changes, against those of coercive fields: the changes are 39% off; 12 of 14 go the right way. This met our marks.", "Barriers have no measured values. Other dopants weren't checked, nor the effects of vacancies.", "VASP's r²SCAN+rVV10 differs by 1% on 6 barriers (of 228 meV per formula unit on average).", "In undoped crystals, on 24 barriers (of 409 meV per formula unit on average), the differences from the RPA are 3% for r²SCAN+rVV10, 4% for r²SCAN, 8% for PBEsol, 4% for LDA and 2% for HSE06.", "The free path is searched twice, the second time harder, and the lower sound one is kept. ", "Our DFT code warns that the Berry phases' mesh is coarse, but 2×2×4 k-points changed 7 polarisations by 0.2% at most.", "Another quasi-random arrangement of the dopants changed 12 uniform barriers by 4% on average, and 19 meV per formula unit at most."], "starting_state": {"r²SCAN+rVV10": {"a_A": 3.206, "c_A": 4.965, "c_over_a": 1.549, "mean_u": 0.3901, "least_and_most_buckling_of_a_column_A": [0.31, 0.62], "volume_per_cation_site_A3": 22.1, "by_element": {"Al": {"coordination": 4.0, "bond_A": 1.905, "bader_charge_e": 2.5}, "Mg": {"coordination": 4.0, "bond_A": 2.067, "bader_charge_e": 1.7}, "Zr": {"coordination": 4.0, "bond_A": 2.065, "bader_charge_e": 2.3}, "N": {"coordination": 3.9, "bond_A": 1.924, "bader_charge_e": -2.41}}, "mean_stress_in_the_plane_GPa": 3.9}, "gap_eV": {"r²SCAN+rVV10": 2.88, "HSE06": 3.68}}, "uniform_reversal": {"by the layered hexagonal structure": {"motion": "Each buckled layer flattens, and buckles the other way.", "barrier_meV_per_formula_unit": {"r²SCAN+rVV10": 256.7, "r²SCAN": 263.2, "PBEsol": 222.9, "LDA": 223.5, "HSE06": 252.3}, "polarisation_uC_per_cm2": {"r²SCAN+rVV10": 118.3, "r²SCAN": 118.3, "PBEsol": 116.7, "LDA": 118.0}, "steepest_slope_as_a_field_there_and_back_MV_per_cm": {"r²SCAN+rVV10": [25.1, 24.5], "r²SCAN": [25.5, 25.0], "PBEsol": [22.1, 21.8], "LDA": [22.6, 22.2]}, "reversed_state's_energy_meV_per_formula_unit": {"r²SCAN+rVV10": 2.0, "r²SCAN": 2.1, "PBEsol": 2.3, "LDA": 1.8}, "r²SCAN+rVV10": {"anions'_mean_travel_against_the_cations_A": 1.085, "effective_charge_of_an_anion_over_that_travel_e": -3.01, "images": {"charge_switched_uC_per_cm2": [0.0, 7.8, 18.5, 33.5, 55.5, 84.3, 118.2, 148.1, 177.6, 201.7, 217.4, 228.3, 236.5], "energy_meV_per_formula_unit": [0.0, 13.0, 47.0, 98.6, 165.3, 228.7, 256.7, 234.9, 173.9, 101.9, 49.1, 15.1, 2.0], "largest_force_left_eV_per_A": 0.03}}, "top": {"r²SCAN+rVV10": {"a_A": 3.206, "c_A": 4.436, "c_over_a": 1.384, "mean_u": 0.4993, "least_and_most_buckling_of_a_column_A": [0.0, 0.03], "volume_per_cation_site_A3": 19.74, "by_element": {"Al": {"coordination": 3.7, "bond_A": 1.861, "bader_charge_e": 2.52}, "Mg": {"coordination": 4.3, "bond_A": 2.012, "bader_charge_e": 1.7}, "Zr": {"coordination": 4.3, "bond_A": 2.038, "bader_charge_e": 2.29}, "N": {"coordination": 3.7, "bond_A": 1.88, "bader_charge_e": -2.43}}, "mean_stress_in_the_plane_GPa": -22.1}, "gap_eV": {"r²SCAN+rVV10": 1.99, "HSE06": 2.73}}}}, "lowest_free_path_found": {"search": "PET-MAD relaxed 10 paths, towards 1 reversed state. The one that was kept, by its r²SCAN+rVV10 top, began as the route by the layered hexagonal structure, taken by single columns. It has 19 high summits in PET-MAD, of which r²SCAN+rVV10 refined 1.", "barrier_meV_per_formula_unit": {"r²SCAN+rVV10": 75.4, "r²SCAN": 73.0, "PBEsol": 73.0, "LDA": 74.9, "HSE06": 72.9}, "r²SCAN+rVV10": {"barrier_eV_per_cell": 3.62, "barrier_over_the_lowest_uniform_one": 0.29, "columns_at_the_top": {"under a fifth of the way": 14, "on their way": 1, "over four fifths of the way": 9}}, "top": {"r²SCAN+rVV10": {"a_A": 3.206, "c_A": 4.988, "c_over_a": 1.556, "mean_u": 0.4784, "least_and_most_buckling_of_a_column_A": [-0.6, 0.64], "volume_per_cation_site_A3": 22.2, "by_element": {"Al": {"coordination": 3.9, "bond_A": 1.895, "bader_charge_e": 2.5}, "Mg": {"coordination": 3.9, "bond_A": 2.058, "bader_charge_e": 1.7}, "Zr": {"coordination": 4.0, "bond_A": 2.07, "bader_charge_e": 2.32}, "N": {"coordination": 3.8, "bond_A": 1.914, "bader_charge_e": -2.42}}, "mean_stress_in_the_plane_GPa": 1.5}, "gap_eV": {"r²SCAN+rVV10": 2.68, "HSE06": 3.49}}}, "changes": {"from": "AlN with Mg on 8.33% of the cation sites and Zr on 8.33% of the cation sites, as a (0001) film at 0% biaxial strain", "the barrier to uniform reversal by the layered hexagonal structure, in meV per formula unit": {"r²SCAN+rVV10": -67.0, "r²SCAN": -65.7, "PBEsol": -65.1, "LDA": -67.9, "HSE06": -65.9, "methods_agree_on_the_sign": "yes"}, "the barrier on the lowest free path found, in meV per formula unit": {"r²SCAN+rVV10": -6.9, "r²SCAN": -6.1, "PBEsol": -7.7, "LDA": -8.6, "HSE06": -7.1, "methods_agree_on_the_sign": "yes"}, "the polarisation that reverses by the layered hexagonal structure, in μC/cm²": {"r²SCAN+rVV10": -5.4, "r²SCAN": -5.4, "PBEsol": -5.8, "LDA": -6.0, "methods_agree_on_the_sign": "yes"}}, "r²SCAN+rVV10_structure_at_the_top_by_the_layered_hexagonal_structure": {"cell_A": [[9.618, 0.0, 0.0], [0.0, 11.106, 0.0], [0.0, 0.0, 8.873]], "fractional_positions": {"Al": "0.0030 0.9995 0.9713; 0.1661 0.2446 0.9713; 0.0006 0.1626 0.2209; 0.1656 0.4103 0.2086; 0.9948 0.9993 0.4738; 0.1601 0.2458 0.4734; 0.9996 0.1645 0.7242; 0.1616 0.4091 0.7357; 0.0028 0.5029 0.9602; 0.1646 0.7573 0.9501; 0.0040 0.6723 0.2210; 0.1656 0.9249 0.2323; 0.9983 0.5022 0.4865; 0.1618 0.7555 0.4935; 0.0000 0.6675 0.7244; 0.1649 0.9239 0.7130; 0.3302 0.0018 0.9708; 0.4982 0.2458 0.9614; 0.3320 0.1689 0.2294; 0.4982 0.4032 0.2117; 0.5064 0.2434 0.4829; 0.3312 0.1654 0.7151; 0.3336 0.4957 0.9609; 0.4978 0.7548 0.9462; 0.4977 0.9301 0.2230; 0.5021 0.7573 0.4990; 0.5006 0.9252 0.7224; 0.8342 0.2481 0.9590; 0.6648 0.1614 0.2117; 0.6710 0.9987 0.4742; 0.8316 0.2453 0.4870; 0.6675 0.1616 0.7329; 0.8370 0.4155 0.7245; 0.6656 0.4996 0.9503; 0.8384 0.7508 0.9593; 0.8363 0.9215 0.2124; 0.6701 0.4995 0.4972; 0.8371 0.7539 0.4872; 0.6709 0.6704 0.7239; 0.8346 0.9194 0.7328", "Mg": "0.3338 0.0032 0.4734; 0.5044 0.4087 0.7328; 0.3312 0.6683 0.7259; 0.6662 0.9979 0.9717", "Zr": "0.3265 0.6692 0.2163; 0.3333 0.4901 0.4874; 0.8370 0.4131 0.2231; 0.6666 0.6729 0.2231", "N": "0.0000 0.0021 0.2215; 0.1616 0.2480 0.2193; 0.9963 0.1646 0.4748; 0.1485 0.4085 0.4712; 0.9979 0.0021 0.7234; 0.1631 0.2468 0.7250; 0.9983 0.1662 0.9700; 0.1643 0.4136 0.9718; 0.0153 0.5097 0.2203; 0.1555 0.7626 0.2214; 0.9998 0.6656 0.4780; 0.1559 0.9162 0.4737; 0.0010 0.5000 0.7261; 0.1565 0.7582 0.7221; 0.0026 0.6665 0.9670; 0.1662 0.9190 0.9715; 0.3299 0.0053 0.2186; 0.5012 0.2424 0.2207; 0.3315 0.1821 0.4719; 0.5179 0.4082 0.4677; 0.3308 0.0016 0.7258; 0.5010 0.2358 0.7233; 0.3315 0.1682 0.9726; 0.5013 0.4152 0.9745; 0.3331 0.4840 0.2174; 0.4960 0.7679 0.2222; 0.3329 0.6755 0.4724; 0.5093 0.9162 0.4751; 0.3236 0.4913 0.7239; 0.5097 0.7558 0.7227; 0.3314 0.6649 0.9697; 0.4888 0.9142 0.9697; 0.6694 0.9986 0.2261; 0.8336 0.2369 0.2225; 0.6707 0.1640 0.4734; 0.8350 0.4158 0.4785; 0.6711 0.9991 0.7190; 0.8339 0.2506 0.7234; 0.6686 0.1754 0.9708; 0.8360 0.4178 0.9688; 0.6535 0.4937 0.2216; 0.8465 0.7569 0.2232; 0.6683 0.6663 0.4783; 0.8345 0.9151 0.4730; 0.6779 0.5054 0.7255; 0.8356 0.7513 0.7231; 0.6672 0.6678 0.9679; 0.8443 0.9115 0.9717"}}, "run_times": ["one route's r²SCAN+rVV10 relaxations and elastic bands in our DFT code, with starts and steps from PET-MAD (96 atoms): 515 s on 8 vCPUs (AMD EPYC 9755).", "a search for paths with PET-MAD, and its r²SCAN+rVV10 saddles in our DFT code, 2 runs (96 atoms): 2,107 to 5,347 s each on 16 vCPUs (Intel Xeon 6975P-C).", "r²SCAN+rVV10 single points in our DFT code, with a search for lower electronic states and Bader charges (96 atoms): 360 s on 8 vCPUs (AMD EPYC 9755).", "the phases, bands and saddle relaxed again in r²SCAN, in our DFT code, with steps from PET-MAD (96 atoms): 294 s on 8 vCPUs (AMD EPYC 9755).", "r²SCAN single points in our DFT code, with a search for lower electronic states (96 atoms): 151 s on 8 vCPUs (AMD EPYC 9755).", "the phases, bands and saddle relaxed again in PBEsol, in our DFT code, with steps from PET-MAD (96 atoms): 347 s on 8 vCPUs (AMD EPYC 9755).", "PBEsol single points in our DFT code, with a search for lower electronic states (96 atoms): 41 s on 8 vCPUs (AMD EPYC 9755).", "the phases, bands and saddle relaxed again in LDA, in our DFT code, with steps from PET-MAD (96 atoms): 376 s on 8 vCPUs (AMD EPYC 9755).", "LDA single points in our DFT code, with a search for lower electronic states (96 atoms): 41 s on 8 vCPUs (AMD EPYC 9755).", "HSE06 single points in our DFT code, with a search for lower electronic states (96 atoms): 24 s on one H100.", "r²SCAN+rVV10 single points in our DFT code, with a search for lower electronic states and Berry phases (96 atoms): 642 s on 8 vCPUs (AMD EPYC 9755).", "r²SCAN single points in our DFT code, with a search for lower electronic states and Berry phases (96 atoms): 391 s on 8 vCPUs (AMD EPYC 9755).", "PBEsol single points in our DFT code, with a search for lower electronic states and Berry phases (96 atoms): 128 s on 8 vCPUs (AMD EPYC 9755).", "LDA single points in our DFT code, with a search for lower electronic states and Berry phases (96 atoms): 88 s on 8 vCPUs (AMD EPYC 9755)."]}